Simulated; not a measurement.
{"material": "amorphous HfAl₂O₅", "defect": "Zr in place of Hf", "method": "These results are calculated by density functional theory, in the hybrid HSE06 unless a key names another functional. The film is modelled by 6 periodic cells, with no surface, which were chosen from 8 for a low energy and a wide gap. First the learned potential PET-MAD-S 1.6 quenched them from the melt at about 70 K/ps, with springs to keep hot anions from pairing. r²SCAN then aged each by keeping whichever of over 100 local disturbances lowered it, and r²SCAN+rVV10 relaxed it to zero stress. Plain r²SCAN then relaxed its atoms once more. Each site is a random Hf atom of a cell. The film only relaxes about the defect, and isn't melted or annealed with it, so an impurity that was there during growth may be bonded otherwise. Our plane-wave PAW DFT code relaxed each charge at fixed volume and spin, first in r²SCAN (500 eV) from distorted starts and from the neighbouring charges' structures, and then in HSE06 (450 eV) from the best of those, at the k-point (¼, ¼, ¼), with Γ too for the band edges. Spin–orbit coupling and zero-point motion are left out. Charged cells have Kumagai and Oba's correction, and vertical levels that of Gake et al., both in our own code, with the film's dielectric constants from perturbation theory in r²SCAN, at Γ in one to three of its cells.", "known_error": "In our tests, mostly on vacancies, H and main-group guests in oxides and nitrides, a site's thermodynamic level in HSE06 moved by 0.05 eV in VASP at the same structures (root mean square), by 0.2 in a cell four times as large, and by 0.2 with 60% more starts, which moved a mean of six sites by 0.1. Most hardly moved, and a few by 1 eV or more. Those starts moved HSE06's vertical levels by 0.4 eV, and formation energies in both HSE06 and r²SCAN by 0.2, apart from two sites in Si₃N₄. Where we compared them, HSE06's gaps of such cells lay from about 1.5 eV under measured ones (SiO₂ and AlN) to about 1 over (Nb₂O₅), so whether a level near an edge is in a real film's gap isn't settled.", "check_against_measurements": "In HSE06, eleven vertical levels in amorphous oxides were 0.9 eV from measured absorption, photoemission and detrapping energies (root mean square), which misses our bar of 0.6, though an absorption also has the attraction that these leave out. The error in a change was 1.2 eV, against 2.1 for predicting none. HSE06's thermodynamic levels in two silicate glasses failed against redox potentials in melts: under 80% of pairs were in order, and changes were worse than predicting none. A melt compensates each charge and these cells don't, and the errors follow the defect's charge, by about 1 eV for each unit.", "definitions": "A level is the Fermi level at which two relaxed charges are equal in energy, whatever barrier lies between them. A vertical level keeps the atoms of its first charge, and has no attraction between electron and hole. Each method's edges are its own highest filled and lowest empty levels of the same cell with nothing added. They can be tail states, and they and the film's own traps can lie on the miscoordinated atoms that a fast quench leaves. U is the level at which a charge gains an electron less that at which it loses one. It is given only at sites where every carrier is on or beside the defect, and the spin on the Zr changes in both steps with no bond between anions made or broken, so its mean needn't be the difference of the mean levels. A carrier counts as spread if under about half of it lies in a sphere of 15 atoms' volume. So small a cell can't hold a shallow, hydrogen-like state. A state with no unpaired electron is spin-restricted. Each method has its own state of each charge, which is the lowest that it found, except that one with a spread carrier has to be 0.7 eV lower to count, and one with a carrier trapped elsewhere 0.5 eV. Charges that weren't tried can be lower, as the film itself can trap further carriers. A bond is any contact within 0.45 Å of the covalent radii's sum that no third atom bridges at over 80°. Formation energies have the Fermi level at the method's own valence edge, and exchange atoms with ω-Zr and hcp Hf. They leave out what the glass itself gained, where undoing the defect shows a gain. If the Zr held all the change, its formal valence would be the charge plus 4.", "charges_tried": ["+1", "0", "−1"], "sites": 6, "levels": [{"charges": "+1/0", "above_valence_edge_in_hse06_ev": {"mean": 0.79, "standard_deviation": 0.25, "sites": 6}, "below_conduction_edge_in_hse06_ev": {"mean": 4.94, "standard_deviation": 0.28, "sites": 6}, "above_valence_edge_by_site_in_hse06_ev": [1.16, 0.45, 0.81, 0.6, 0.81, 0.92], "above_valence_edge_where_all_carriers_are_on_or_beside_the_defect_in_hse06_ev": {"mean": 0.66, "standard_deviation": 0.24, "sites": 3}, "above_valence_edge_in_r2scan_ev": {"mean": 0.12, "standard_deviation": 0.17, "sites": 6}, "notes_on_hse06": ["At 3 of the 6 sites a carrier lies mainly on the film's atoms beyond the defect's first neighbours at charge +1, in a trap that the film has anyway or that the defect made.", "At 3 of the 6 sites the spin changes on the atoms beside the Zr, and hardly on the Zr itself."]}, {"charges": "0/−1", "above_valence_edge_in_hse06_ev": {"mean": 5.3, "standard_deviation": 0.25, "sites": 6}, "below_conduction_edge_in_hse06_ev": {"mean": 0.43, "standard_deviation": 0.14, "sites": 6}, "above_valence_edge_by_site_in_hse06_ev": [5.47, 5.67, 5.26, 5.23, 5.26, 4.93], "above_valence_edge_where_all_carriers_are_on_or_beside_the_defect_in_hse06_ev": {"mean": 5.31, "standard_deviation": 0.11, "sites": 4}, "above_valence_edge_in_r2scan_ev": {"mean": 4.43, "standard_deviation": 0.23, "sites": 6}, "notes_on_hse06": ["At 2 of the 6 sites a carrier lies mainly on the film's atoms beyond the defect's first neighbours at charge −1, in a trap that the film has anyway or that the defect made."]}], "vertical_levels": [{"from_charge": "+1", "to_charge": "0", "above_valence_edge_in_hse06_ev": {"mean": 2.45, "standard_deviation": 0.33, "sites": 3}, "below_conduction_edge_in_hse06_ev": {"mean": 3.19, "standard_deviation": 0.53, "sites": 3}, "above_valence_edge_by_site_in_hse06_ev": [null, 2.09, null, 2.72, null, 2.55], "notes_on_hse06": ["At 3 of the 6 sites there is no value, as a carrier lay away from the defect, the orbital nearest the gap wasn't the defect's, the changed state wasn't found on it, or a calculation failed. The mean leaves such sites out."]}, {"from_charge": "0", "to_charge": "+1", "above_valence_edge_in_hse06_ev": {"mean": -0.49, "sites": 1}, "below_conduction_edge_in_hse06_ev": {"mean": 6.0, "sites": 1}, "above_valence_edge_by_site_in_hse06_ev": [null, null, null, null, null, -0.49], "notes_on_hse06": ["At 5 of the 6 sites there is no value, as a carrier lay away from the defect, the orbital nearest the gap wasn't the defect's, the changed state wasn't found on it, or a calculation failed. The mean leaves such sites out.", "At 1 of the 6 sites it lies within the valence band."]}, {"from_charge": "−1", "to_charge": "0", "above_valence_edge_in_hse06_ev": {"mean": 3.89, "standard_deviation": 0.26, "sites": 4}, "below_conduction_edge_in_hse06_ev": {"mean": 1.86, "standard_deviation": 0.33, "sites": 4}, "above_valence_edge_by_site_in_hse06_ev": [4.05, null, 3.55, 4.14, 3.81, null], "notes_on_hse06": ["At 2 of the 6 sites there is no value, as a carrier lay away from the defect, the orbital nearest the gap wasn't the defect's, the changed state wasn't found on it, or a calculation failed. The mean leaves such sites out."]}], "states_in_hse06": [{"charge": "+1", "sites_by_where_its_carriers_lie": {"some trapped elsewhere in the film": 3, "on or beside the defect": 3}, "sites_where_it_is_the_lowest_of_the_charges_tried_somewhere_in_the_gap": 6, "sites_by_unpaired_electrons": {"1": 6}, "sites_by_element_with_most_spin": {"O": 6}, "the_guests_spin_and_bonds_are_of": "the 3 of these sites with no carrier elsewhere", "spin_on_the_added_Zr_where_the_state_has_unpaired_electrons": {"mean": -0.01, "standard_deviation": 0.0, "sites": 3}, "bonds_of_the_added_Zr": {"O": {"mean_number": 6.7, "mean_length_angstrom": 2.16}}, "formation_energy_in_r2scan_ev": {"mean": 0.06, "standard_deviation": 0.18, "sites": 6}}, {"charge": "0", "sites_where_it_is_the_lowest_of_the_charges_tried_somewhere_in_the_gap": 6, "sites_by_unpaired_electrons": {"0": 6}, "bonds_of_the_added_Zr": {"O": {"mean_number": 6.5, "mean_length_angstrom": 2.16}}, "formation_energy_in_r2scan_ev": {"mean": 0.18, "standard_deviation": 0.05, "sites": 6}}, {"charge": "−1", "sites_by_where_its_carriers_lie": {"on or beside the defect": 4, "some trapped elsewhere in the film": 2}, "sites_where_it_is_the_lowest_of_the_charges_tried_somewhere_in_the_gap": 6, "sites_by_unpaired_electrons": {"1": 6}, "sites_by_element_with_most_spin": {"Zr": 4, "Hf": 2}, "the_guests_spin_and_bonds_are_of": "the 4 of these sites with no carrier elsewhere", "spin_on_the_added_Zr_where_the_state_has_unpaired_electrons": {"mean": 0.5, "standard_deviation": 0.12, "sites": 4}, "bonds_of_the_added_Zr": {"O": {"mean_number": 6.5, "mean_length_angstrom": 2.21}}, "formation_energy_in_r2scan_ev": {"mean": 4.61, "standard_deviation": 0.24, "sites": 6}}], "film": {"cells": 6, "atoms_in_a_cell": {"Al": 28, "Hf": 14, "O": 70}, "atoms_of_all_its_cells_by_number_of_bonds_in_r2scan": {"Al": {"4": 67, "5": 84, "6": 17}, "Hf": {"5": 4, "6": 35, "7": 39, "8": 6}, "O": {"2": 12, "3": 315, "4": 93}}, "density_in_r2scan_rvv10_g_per_cm3": 5.79, "static_dielectric_constant_in_r2scan": 13.41, "electronic_dielectric_constant_in_r2scan": 3.41, "gap_in_hse06_ev": 5.73, "gap_in_r2scan_ev": 4.59, "cells_found_to_trap_one_hole_stably_with_nothing_added_in_hse06": "6 of 6", "level_of_that_hole_above_valence_edge_in_hse06_ev": {"mean": 0.83, "standard_deviation": 0.22, "sites": 6}, "cells_found_to_trap_one_electron_stably_with_nothing_added_in_hse06": "6 of 6", "level_of_that_electron_above_valence_edge_in_hse06_ev": {"mean": 5.22, "standard_deviation": 0.3, "sites": 6}}, "run_times": ["a batch of r²SCAN relaxations in our DFT code, 59 runs (112 atoms): 14 to 988 s each on 16 vCPUs (AMD EPYC).", "a batch of r²SCAN single points in our DFT code, 6 runs (112 atoms): 10 to 14 s each on 16 vCPUs (AMD EPYC).", "a batch of HSE06 relaxations in our DFT code, 32 runs (112 atoms): 66 to 2,494 s each on 16 vCPUs (AMD EPYC, Intel Xeon).", "a batch of HSE06 single points in our DFT code, 12 runs (112 atoms): 27 to 434 s each on 16 vCPUs (AMD EPYC)."]}